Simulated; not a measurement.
{"formula": "Ca2IrAuN", "space_group": "P4/mmm", "property": "Bader charges", "method": {"name": "r²SCAN, with Bader's analysis of the density", "program": "our DFT code", "known_error": "In our tests on over 100 crystals, our DFT code's and VASP's mean charges of an element differed by 0.01 e in the median, and by about 0.3 e at most, in perchlorates, where our DFT code's match a calculation with all the electrons."}, "notes": ["A Bader charge is not an oxidation state: in a salt it's usually smaller, and in an alloy it also counts how the atoms share the space.", "Our own script averages the atoms' charges, and gives any maximum of the density on a bond between two like atoms of a non-metal or metalloid to those atoms.", "Electrons between the atoms, as in an electride, count as an atom's unless the density has a maximum there.", "The values leave out spin–orbit coupling."], "values": {"mean_charges_e": {"Ca": 1.43, "Ir": -0.28, "Au": -1.19, "N": -1.38}, "mean_basin_volumes_Å3": {"Ca": 13.0, "Ir": 25.1, "Au": 32.4, "N": 12.0}}, "structure": {"cell": {"a": 5.041, "c": 3.752}, "sites": [["Ca", "2e", 0, 0.5, 0.5], ["Ir", "1a", 0, 0, 0], ["Au", "1c", 0.5, 0.5, 0], ["N", "1b", 0, 0, 0.5]], "relaxed_in": "r²SCAN", "starting_structure": "a calculated one from the Open Quantum Materials Database"}, "ground_state": {"method": "r²SCAN", "program": "our DFT code", "energy_above_hull_meV_per_atom": 0, "magnetic_order": "none"}, "run_times": {"this_property": ["Our DFT code, r²SCAN single point with Bader charges (5 atoms, 882 k-points): 12 s on 4 vCPUs (AMD EPYC)."]}}